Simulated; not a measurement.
{"formula": "LaIrO3", "space_group": "Pnma", "property": "electronic permittivity and Born charges", "method": {"name": "HSE06 perturbation theory, with the ions held, on the structure from r²SCAN", "program": "dft", "known_error": "In our tests of HSE06 on 19 crystals without moments, the electronic permittivity was typically 2% from the measured one, and at worst 35% too low."}, "notes": ["The indices and the reflectance, at normal incidence, hold well below the gap and above the vibrations, and the polarisability is by Clausius and Mossotti's relation. A single permittivity is a mean over directions, and the single index and the reflectance follow from the mean electronic permittivity. The principal indices are listed lowest first, and the birefringence is their spread.", "Tensors have x along a and y in the plane of a and b, and a Born tensor is that of the atom at its site's listed position, with a row for each direction of the field. An element's sites are numbered in the structure's order.", "The structure's stability wasn't tested in HSE06.", "The values leave out spin–orbit coupling.", "The remaining notes are on the crystal's structure and ground state.", "In our tests on compounds of Rh, Ir, Pd, Pt or Au with oxygen or a halogen, the gap in r²SCAN was typically 30 to 50% narrower than HSE06's, which may itself be too wide."], "caution": "Some of these results are doubtful; see the notes after them.", "structure": {"cell": {"a": 5.897, "b": 7.928, "c": 5.446}, "sites": [["La", "4c", 0.0715, 0.25, 0.4775], ["Ir", "4a", 0, 0, 0], ["O", "4c", 0.4703, 0.25, 0.6044], ["O", "8d", 0.1978, 0.5509, 0.6866]], "relaxed_in": "r²SCAN", "starting_structure": "a calculated one from the Alexandria database"}, "values": {"electronic_permittivity": 6.29, "refractive_index": 2.51, "principal_refractive_indices": [2.478, 2.497, 2.546], "birefringence": 0.067, "reflectance_below_the_gap": 0.185, "electronic_polarisability_Å3_per_formula_unit": 9.69, "electronic_permittivity_tensor": [[6.48, 0, 0], [0, 6.14, 0], [0, 0, 6.23]], "born_charges_e": [{"site": "La", "mean": 4.5, "tensor": [[4.49, 0, 0.15], [0, 4.42, 0], [0.29, 0, 4.6]]}, {"site": "Ir", "mean": 2.06, "tensor": [[2.32, -0.11, -0.44], [-0.28, 2.12, -0.54], [0.26, 0.37, 1.73]]}, {"site": "O1", "mean": -2.19, "tensor": [[-1.45, 0, -0.43], [0, -3.43, 0], [-0.54, 0, -1.7]]}, {"site": "O2", "mean": -2.18, "tensor": [[-2.68, 0.16, 0.86], [0.06, -1.55, -0.11], [1.02, -0.21, -2.31]]}]}, "ground_state": {"method": "r²SCAN", "program": "dft", "energy_above_hull_meV_per_atom": 75, "magnetic_order": "none"}, "notes_on_the_results": {"notes": ["Where the gap without exact exchange is narrow or closed, as it is here, HSE06's electronic permittivity can be far off."]}, "run_times": {"this_property": ["HSE06 single point (20 atoms, 36 k-points): 31 s on 16 vCPUs (Intel Xeon).", "HSE06 DFPT permittivity and Born charges with their ground state (20 atoms, 36 k-points, further k-points of its own for the field's response): 2.2 min on 32 vCPUs (Intel Xeon).", "Together these used 80 vCPU-minutes."]}}